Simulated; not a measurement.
{"formula": "CaPb4S5", "space_group": "Immm", "property": "spin–orbit splittings at the band edges", "method": {"name": "r²SCAN with spin–orbit coupling", "program": "dft", "known_error": "In our tests on 11 semiconductors with no atom heavier than tellurium, r²SCAN's split-off energies were typically 5% under the measured ones (in Carrier and Wei, arXiv:cond-mat/0403409), while its gaps are usually too narrow, and its spin splittings have had only one test against measurement (Sakano et al., arXiv:1205.3005)."}, "notes": ["The bands, and so the gap, were made self-consistent with spin–orbit coupling, with no atom moved.", "The crystal has an inversion, which with time reversal keeps every level twofold, so no band's spins are split.", "The ground state's gap with the coupling is from another run, whose band edges were sought in another way.", "Coordinates of k are in the reciprocal axes of the conventional cell.", "The remaining notes are on the crystal's structure and ground state.", "Without spin–orbit coupling, the gap in r²SCAN+rVV10 of a compound of Pb, Bi or Po can be far wider than the real one, as it is in PbTe and Bi₂Te₃.", "With spin–orbit coupling a gap in r²SCAN+rVV10 is usually too narrow, so it needn't be nearer the real one than the gap without."], "structure": {"cell": {"a": 4.157, "b": 5.898, "c": 20.915}, "sites": [["Ca", "2a", 0, 0, 0], ["Pb", "4i", 0, 0, 0.1986], ["Pb", "4i", 0, 0, 0.4009], ["S", "2d", 0.5, 0, 0.5], ["S", "4j", 0.5, 0, 0.0935], ["S", "4j", 0.5, 0, 0.2983]], "relaxed_in": "r²SCAN+rVV10", "starting_structure": "a calculated one from the Alexandria database"}, "values": {"r²SCAN_gap_without_the_coupling_eV": 1.08, "r²SCAN_gap_with_the_coupling_eV": 0.6, "valence_top_at": "near k = (0, 0.47, 0.01)", "conduction_bottom_at": "near k = (0, 0.47, 0.01)", "valence_spin_splitting_meV": 0, "valence_spin_splitting_coefficient_α_eV_Å": 0, "conduction_spin_splitting_meV": 0, "conduction_spin_splitting_coefficient_α_eV_Å": 0}, "ground_state": {"method": "r²SCAN+rVV10", "program": "dft", "energy_above_hull_meV_per_atom": 10, "magnetic_order": "none"}, "notes_on_the_results": {"notes": ["Without the coupling, the conduction edge at the zone-boundary point k = (0.5, 0.5, 0) has three levels within 924 meV. With it, the second pair of levels there lies 779 meV higher than the first, and the third 1.15 eV higher. The closest fit to one threefold level has a split-off energy of 587 meV. That doesn't count as a value, since levels so far apart may be unrelated, and fit by chance.", "Without the coupling, the valence edge isn't a threefold level that lies clear of the other bands, so it gets no split-off energy."]}, "run_times": {"this_property": ["r²SCAN single point, 2 runs (10 atoms): 9 s (40 k-points) and 22 s (200 k-points) on 4 vCPUs (Intel Xeon).", "r²SCAN single point with band energies, 3 runs (10 atoms, 40 k-points): from 14 s (bands at 9 k-points) to 28 s (bands at 62 k-points) on 4 vCPUs (Intel Xeon), summing to 64 s.", "r²SCAN+SOC single point with band energies (10 atoms, 40 k-points, with a search for the band edges over many further k-points): 17 s on 16 vCPUs (Intel Xeon).", "Together these used 11 vCPU-minutes."]}}